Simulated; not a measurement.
{"formula": "Fe3Ir", "space_group": "I4/mmm", "property": "magnetic ground state among collinear orders", "method": {"name": "r²SCAN", "program": "dft", "known_error": "On metals of V to Ni other than oxides and halides in our tests, it told rightly whether a magnet has a net moment or is an antiferromagnet in 82 of 96, made strong magnets' net moments 14% too large on average, and gave moments to 13 of 22 that have no magnetic order. Its competing phases and elements may have used any of our builds. Put on one zero, their energies agreed within 0.13 meV per atom in nine of ten, but about one magnetic run in fifty ended in another state."}, "notes": ["The moments are spins alone, and a site's is that within a sphere whose radius is about 0.4 of its atom's shortest bond.", "A label such as Fe1 counts that element's sites, in the structure's order.", "The values with spin–orbit coupling rest on a further run, with no atom moved and the spins started along c. All the others leave it out.", "Moments that are too large can reverse the polarisation's sign, as they do in iron.", "r²SCAN puts the magnetic metals Cr, Fe and Co too low in energy beside many of their compounds, so one that has been made can seem unstable, most of all where that element is among its competing phases.", "In our tests r²SCAN made most magnetic metals' net moments too large, a few by over half. A weak moment can be several times too large, and even a large one may not be real.", "The magnetic orders were compared without spin–orbit coupling, which is strong on Ir, and can change which is lowest."], "caution": "Some of these results are doubtful; see the notes after them.", "structure": {"cell": {"a": 3.579, "c": 8.052}, "sites": [["Fe", "2a", 0, 0, 0], ["Fe", "4d", 0, 0.5, 0.25], ["Ir", "2b", 0, 0, 0.5]], "relaxed_in": "r²SCAN", "starting_structure": "a calculated one from the Open Quantum Materials Database"}, "values": {"magnetic_order": "ferromagnetic", "kind_of_order_is_decided_in_this_method": true, "net_moment_μB_per_formula_unit": 9.46, "magnetisation_T": 2.14, "site_moments_μB": {"Fe1": 3.03, "Fe2": 3.02, "Ir": 0.73}, "spin_polarisation_at_fermi_level_percent": -43, "with_spin_orbit": {"sizes_of_spin_moments_μB": {"Fe": 3.01, "Ir": 0.7}, "net_spin_moment_μB_per_formula_unit": 9.39}, "without_it_on_the_same_k_points": {"sizes_of_spin_moments_μB": {"Fe": 3.02, "Ir": 0.73}, "net_spin_moment_μB_per_formula_unit": 9.46}, "list_of_orders": [{"order": "parallel spins", "energy_meV_per_magnetic_atom": 0}, {"order": "spins opposed in none of the Fe2–Fe2 pairs at 2.53 Å and half of the Fe1–Fe2 pairs at 2.69 Å", "energy_meV_per_magnetic_atom": 69}, {"order": "spins opposed in none of the Fe2–Fe2 pairs at 2.53 Å and all of the Fe1–Fe2 pairs at 2.69 Å", "energy_meV_per_magnetic_atom": 75}, {"order": "spins opposed in all of the Fe2–Fe2 pairs at 2.53 Å and half of the Fe1–Fe2 pairs at 2.69 Å", "energy_meV_per_magnetic_atom": 155}]}, "ground_state": {"method": "r²SCAN", "program": "dft", "energy_above_hull_meV_per_atom": 144}, "notes_on_the_results": {"notes": ["By their coarse meshes of k-points, the list's energies can be several meV off.", "The polarisation is averaged over about 0.1 eV, and is negative since it favours the minority spin.", "The crystal lies 144 meV per atom above another structure of this formula, one built by analogy with a form of Fe₃Co, in space group P4/mmm.", "This is the lowest state found from 17 collinear starts. The list's distances and energies, per Fe, are from rougher runs with fewer k-points, on the structure relaxed from parallel spins. With the two compared states relaxed and with the full k-points, the best other state of this shape lies 53 meV per Fe higher. One opposed order ends in a cell of another shape, which differs from this one by a strain of up to 12%, and lies 49 meV per Fe above this state. That isn't a coupling of the spins. The list leaves out further states, from +78 up."]}}